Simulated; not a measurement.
{"formula": "K9BiP4S16", "space_group": "P2_12_12", "property": "band gap", "method": {"name": "HSE06, without phonons or spin–orbit coupling, but for the values that name the coupling", "program": "dft", "known_error": "In our tests on 56 compounds of Tl, Pb or Bi, HSE06 without spin–orbit coupling missed the measured gap by 0.5 eV on average, and was usually too wide."}, "notes": ["The change that spin–orbit coupling makes to the gap is from HSE06 made self-consistent with it.", "HSE06's band edges weren't searched for again with the coupling, so its gap with that may really be narrower.", "In our tests on 16 gaps under 4 eV, HSE06 with the coupling was 0.2 eV narrower than measured on average, and it can be 1 eV narrower in an ionic crystal.", "Coordinates of k are in the reciprocal axes of the conventional cell."], "caution": "The crystal's structure or ground state is in some doubt; see the notes after the results.", "values": {"band_gap_eV": 2.89, "gap_type": "direct", "valence_top_at": "Γ", "conduction_bottom_at": "Γ", "least_direct_gap_eV": 2.89, "band_gap_with_spin_orbit_eV": 2.3, "least_direct_gap_with_spin_orbit_eV": 2.3}, "structure": {"cell": {"a": 8.846, "b": 18.166, "c": 9.619}, "sites": [["K", "2a", 0, 0, 0.2318], ["K", "4c", 0.0047, 0.7492, 0.7516], ["K", "4c", 0.0292, 0.7737, 0.2384], ["K", "4c", 0.1265, 0.5889, 0.5177], ["K", "4c", 0.1421, 0.4238, 0.0051], ["Bi", "2a", 0, 0, 0.7242], ["P", "4c", 0.213, 0.8775, 0.5075], ["P", "4c", 0.2256, 0.1381, 0.9796], ["S", "4c", 0.0017, 0.1048, 0.9481], ["S", "4c", 0.0203, 0.1101, 0.5159], ["S", "4c", 0.1513, 0.607, 0.1876], ["S", "4c", 0.1913, 0.5871, 0.8481], ["S", "4c", 0.2013, 0.4172, 0.6727], ["S", "4c", 0.2067, 0.444, 0.3345], ["S", "4c", 0.2268, 0.2491, 1.0068], ["S", "4c", 0.2283, 0.2705, 0.4725]], "relaxed_in": "r²SCAN+rVV10", "starting_structure": "a measured one from the Crystallography Open Database"}, "ground_state": {"method": "r²SCAN+rVV10", "program": "dft", "energy_above_hull_meV_per_atom": 0, "band_gap_eV": 2.33, "band_gap_with_spin_orbit_eV": 1.8, "magnetic_order": "none"}, "notes_on_the_results": {"notes": ["The conduction bands are as low at the zone-boundary point k = (0, 0, 0.5), to within 0.01 eV.", "The remaining notes are on the crystal's structure and ground state.", "The ground state's band edges weren't searched for again with spin–orbit coupling, so its gap with that may be too wide."]}, "run_times": {"this_property": ["HSE06 single point with band energies, 2 runs (60 atoms, 4 k-points): 45 s (bands at 1 k-point) and 77 s (bands at 6 k-points) on 32 vCPUs (AMD EPYC).", "HSE06+SOC single point with band energies (60 atoms, 4 k-points, bands at 1 k-point): 5.7 min on 32 vCPUs (AMD EPYC).", "Together these used 4.1 vCPU-hours."]}}